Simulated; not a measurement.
{"formula": "MgInGa6", "space_group": "P4/mmm", "property": "relaxed structure and formation energy", "method": {"name": "r²SCAN", "program": "dft", "known_error": "On alloys and other crystals with few anions or none in our tests, it missed measured formation enthalpies by 0.05 eV per atom and volumes by 1.5% on average. Its competing phases and elements may have used any of our builds. Put on one zero, their energies agreed within 0.13 meV per atom in nine of ten, but about one magnetic run in fifty ended in another state."}, "notes": ["A learned potential took the relaxation's first steps, and DFT finished it. No distortion of lower symmetry was looked for, except any that an order of spins or orbitals brings, so the crystal may be unstable against one.", "The hull is built from a list of measured and predicted phases of these elements, in the same method. Most of those were relaxed by a learned potential and then loosely by DFT, which in a few left the potential's cell as it was.", "The states at the Fermi level are averaged over about 0.1 eV.", "A label such as Ga1 counts that element's sites, in the structure's order.", "The formation energy is relative to hcp Mg, tetragonal In and α-Ga.", "Our list of phases has no other structure of this formula, so none was compared."], "structure": {"cell": {"a": 4.232, "c": 8.484}, "sites": [["Mg", "1a", 0, 0, 0], ["In", "1b", 0, 0, 0.5], ["Ga", "1c", 0.5, 0.5, 0], ["Ga", "1d", 0.5, 0.5, 0.5], ["Ga", "4i", 0, 0.5, 0.2386]], "relaxed_in": "r²SCAN", "before_relaxation": {"source": "a calculated one from the Alexandria database", "space_group": "P4/mmm", "cell": {"a": 4.245, "c": 8.803}, "sites": [["Mg", "1a", 0, 0, 0], ["In", "1b", 0, 0, 0.5], ["Ga", "1c", 0.5, 0.5, 0], ["Ga", "1d", 0.5, 0.5, 0.5], ["Ga", "4i", 0, 0.5, 0.2372]]}}, "values": {"formation_energy_eV_per_atom": 0.059, "energy_above_hull_meV_per_atom": 119, "cohesive_energy_eV_per_atom": 2.58, "band_gap_eV": 0.0, "states_at_fermi_level_per_eV_per_atom": 0.36, "unenhanced_sommerfeld_coefficient_mJ_per_K2_per_mol_of_atoms": 0.85, "density_g_per_cm3": 6.09, "volume_Å3_per_atom": 18.99, "magnetic_order": "none", "dimensions_of_bonding": 3, "is_polar": false, "nearest_neighbours_Å": {"Ga–Ga": 2.93, "Mg–Ga": 2.93, "In–Ga": 2.99}, "neighbours": {"Mg": "12 Ga (8 at 2.93 and 4 at 2.99 Å) [cuboctahedron]", "In": "12 Ga (4 at 2.99 and 8 at 3.07 Å) [cuboctahedron]", "Ga1": "8 Ga at 2.93 Å and 4 Mg at 2.99 Å [cuboctahedron]", "Ga2": "4 In at 2.99 Å and 8 Ga at 3.07 Å [cuboctahedron]", "Ga3": "2 Mg at 2.93 Å, 8 Ga (2 at 2.93, 4 at 2.99 and 2 at 3.07 Å) and 2 In at 3.07 Å [cuboctahedron]"}, "lowest_mixture_of_other_formulas": [{"formula": "Mg2Ga5", "space_group": "I4/mmm", "share_of_atoms": 0.438, "formation_energy_eV_per_atom": -0.137, "structure_is_from": "the Materials Project"}, {"formula": "Ga", "share_of_atoms": 0.438}, {"formula": "In", "share_of_atoms": 0.125}], "energy_above_that_mixture_meV_per_atom": 119}, "notes_on_the_results": {"notes": ["No moments survive from a start with parallel spins."]}, "run_times": {"relaxation_and_ground_state": ["The learned potential PET-MAD, first guess at the structure, which DFT may not use (8 atoms): 10 s on 4 vCPUs (AMD EPYC).", "r²SCAN single point, 4 runs (8 atoms): from 6 s (196 k-points, light settings) to 13 s (576 k-points) on 4 vCPUs (AMD EPYC), summing to 42 s.", "r²SCAN relaxation (8 atoms, 294 k-points, 5 steps): 16 s on 4 vCPUs (AMD EPYC).", "r²SCAN relaxation (8 atoms, 576 k-points, 8 steps): 13 s on 16 vCPUs (AMD EPYC).", "r²SCAN single point with band energies (8 atoms, 294 k-points, bands at 158 k-points): 19 s on 4 vCPUs (AMD EPYC).", "Together these used 9.3 vCPU-minutes."]}}